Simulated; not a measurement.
{"formula": "Yb2InGe2", "space_group": "P4/mbm", "property": "electric field gradients and quadrupole couplings", "method": {"name": "r²SCAN", "program": "dft", "known_error": "In our tests on 74 crystals, 83 quadrupole couplings of various elements lay typically 10% from the measured ones, and within 25% four times in five, though small ones can be far off."}, "notes": ["The gradients are for atoms at rest. Vzz is the tensor's principal value of largest size. A coupling is the size of eQVzz/h, for the isotope's tabulated quadrupole moment Q (Stone, IAEA, INDC(NDS)-0833, 2021).", "Spin–orbit coupling is left out, which can move the gradients at and beside Yb and In. In our tests it moved some heavy elements' by next to nothing, and Bi's in Bi₂Se₃ by over half.", "The remaining notes are on the crystal's structure and ground state.", "r²SCAN binds trivalent Yb too weakly, by about 0.6 eV for each Yb atom beyond its usual error, and divalent YbCl₂ by 0.4, in our tests against measurement. It also puts Yb's filled 4f levels too high, which narrows the gap of a compound of divalent Yb or closes it."], "caution": "Some of these results are doubtful; see the notes after them.", "values": {"sites": {"Yb": {"Vzz_1e21_V_per_m2": null}, "In": {"Vzz_1e21_V_per_m2": -8.06, "asymmetry": 0.0, "Vzz_axis": "along c", "isotope": "115In", "quadrupole_coupling_size_MHz": 151, "highest_NQR_line_MHz": 25.1}, "Ge": {"Vzz_1e21_V_per_m2": -13.7, "asymmetry": 0.01, "isotope": "73Ge", "quadrupole_coupling_size_MHz": 65.0, "highest_NQR_line_MHz": 10.8}}}, "structure": {"cell": {"a": 7.266, "c": 4.288}, "sites": [["Yb", "4g", 0.1754, 0.6754, 0], ["In", "2b", 0, 0, 0.5], ["Ge", "4h", 0.3781, 0.8781, 0.5]], "relaxed_in": "r²SCAN", "starting_structure": "a measured one from the Crystallography Open Database"}, "ground_state": {"method": "r²SCAN", "program": "dft", "energy_above_hull_meV_per_atom": 0, "magnetic_order": "none"}, "notes_on_the_results": {"notes": ["In 10²¹ V/m², Vzz comes out as −7.98 (asymmetry 0.88) at Yb. That isn't given as a value, since the f shell may be partly filled, and this calculation can't be relied on for which of its orbitals are filled.", "By Löwdin's projections, In's p orbital along the axis of Vzz holds 0.79 electrons, and the two across it 0.59 each on average. These counts move charge from anions to cations, so they compare only between sites with like neighbours, and to about 0.03 electron. They can explain a change of tens of percent in a gradient, but no smaller one.", "At Ge, a coarser mesh of k-points may change the gradient by up to a quarter, or by 0.04 × 10²¹ V/m² where it is small.", "Where the asymmetry is near 1, Vzz's sign and axis say little.", "The remaining notes are on the crystal's structure and ground state.", "Spin–orbit coupling takes the ground state's density of states at the Fermi level from 0.88 to 2.92 per eV per atom. So large a change may come from a sharp peak, and is then unreliable."]}, "run_times": {"this_property": ["r²SCAN single point with electric field gradients, 2 runs (10 atoms): 21 s (882 k-points) and 24 s (1,664 k-points) on 16 vCPUs.", "r²SCAN single point (10 atoms, 384 k-points): 32 s on 4 vCPUs (Intel Xeon).", "Together these used 14 vCPU-minutes."]}}